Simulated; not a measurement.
{"formula": "La2ScAlS6", "space_group": "P2_1/c", "property": "refractive index and optical absorption", "method": {"name": "r²SCAN by independent particles, moved to HSE06's gap, without excitons, local fields, phonons or spin–orbit coupling", "program": "dft", "known_error": "In our tests on 54 crystals with direct gaps over 1.2 eV, it missed the refractive index measured below the gap by 3% on average, while Abbe numbers were about a quarter too high, and absorption near the edge was often only half the measured."}, "notes": ["r²SCAN misplaces the f levels of La, so the transitions from or to them are unreliable.", "The onsets share the error of HSE06's gap. In our tests on 150 semiconductors to which it gave 1 to 4 eV, HSE06 missed the measured gap by 0.3 eV on average, and was up to about 1 eV too narrow in ionic ones.", "The remaining notes are on the crystal's structure and ground state.", "The gap in r²SCAN is typically 20 to 30% too narrow, by our tests."], "values": {"refractive_index_at_long_wavelengths": 2.6, "electronic_permittivity": 6.74, "refractive_index_at_589_nm": 2.77, "refractive_index_at_589_nm_by_polarisation": {"at 7° from a": 2.76, "nearly perpendicular to the ab plane": 2.76, "along b": 2.8}, "birefringence_at_long_wavelengths": 0.033, "birefringence_at_589_nm": 0.048, "abbe_number": 11, "onset_of_direct_absorption_at_1_per_μm_eV": 3.16, "onset_above_band_gap_eV": 0.36, "onset_of_direct_absorption_at_10_per_μm_eV": 3.44, "direct_absorption_at_589_nm_per_μm": 0, "efficiency_of_an_ideal_solar_cell_0.5_μm_thick_by_direct_absorption_percent": 3.2}, "structure": {"cell": {"a": 6.523, "b": 7.056, "c": 11.451, "beta": 124.4}, "sites": [["La", "4e", 0.282, 0.0912, 0.752], ["Sc", "2a", 0, 0, 0], ["Al", "2d", 0.5, 0, 0.5], ["S", "4e", 0.1547, 0.0204, 0.2585], ["S", "4e", 0.2449, 0.6839, 0.0508], ["S", "4e", 0.3709, 0.1977, 0.052]], "relaxed_in": "r²SCAN", "starting_structure": "a calculated one from the Alexandria database"}, "ground_state": {"method": "r²SCAN", "program": "dft", "energy_above_hull_meV_per_atom": 28, "magnetic_order": "none"}, "notes_on_the_results": {"notes": ["Every transition is moved up by 0.60 eV, which makes the least direct gap 2.80 eV, as in HSE06. That is also its band gap.", "The transition across r²SCAN's least direct gap, at Γ, is weak: its Kane energy 2|p|²/m is 0.04 eV, as a mean over polarisations. The first transition at that point whose mean Kane energy is 1 eV or more lies 1.07 eV higher.", "Direct absorption that is under 1 per μm, but can still matter in a thick piece, begins at the least direct gap of 2.80 eV.", "Some polarisation reaches 1 per μm at 3.11 eV, and at 3.25 eV all of them do, a spread of 0.14 eV. The first polarisation lies along b and the last at 26° from a, 90° apart.", "Up to 10 eV, the mean ε₂, smoothed, has a peak of 9.2 at 6.3 eV.", "Sunlight (AM1.5G) offers 3.1 mA/cm² above the band gap of 2.80 eV, of which a film 500 nm thick on a mirror, with no reflection at its front, absorbs 1.4. With only the radiative loss of a perfect absorber with that gap, a film's efficiency would be 3.2%."]}, "run_times": {"this_property": ["HSE06 single point with band energies (20 atoms, 24 k-points, bands at 5 k-points): 49 s on 16 vCPUs (AMD EPYC).", "r²SCAN single point with independent-particle optics, 2 runs (20 atoms, 36 k-points): 33 s (1 k-point for the optics, 91 empty bands) and 11 min (140 empty bands) on 4 vCPUs (AMD EPYC).", "Together these used 60 vCPU-minutes."]}}